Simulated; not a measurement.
{"formula": "LaRh2SnAs", "space_group": "P4/nmm", "property": "optical response and colour of a metal", "method": {"name": "r²SCAN", "program": "dft", "known_error": "In our tests on 21 metals, its reflectance near 633 nm missed the measured one by 4 percentage points in the median, but by 19 to 28 in copper, TiN and AuAl₂, and in an earlier test by 38 in VN."}, "notes": ["The spectrum is that of independent particles, without local fields or spin–orbit coupling. The free electrons' damping isn't calculated, but taken as 0.1 eV. The transitions between bands are smeared by 0.1 eV, and their lifetimes, which would smooth peaks and dips, are left out.", "A reflectance is a flat surface's at normal incidence, and the colour is that of its mirror reflection in daylight. They and ε are means over polarisations. The film is free-standing and has that mean ε, and the sunlight is AM1.5G. The sphere is far smaller than the wavelength, and a value for a range is a mean over photon energy.", "r²SCAN misplaces the f levels of La, so the transitions from or to them are unreliable.", "The lowest plasmon is taken as the first energy at which ε₁ rises through zero with an ε₂ under 2, or under 5 if that zero is sharp. The strongest peak of energy loss can lie far higher. Over 8 eV ε₁ often grazes zero, so the plasmon can be many eV wide, and another zero could have counted. Its energy hasn't been tested against measurement."], "values": {"unscreened_plasma_energy_of_free_electrons_eV": 3.56, "least_unscreened_plasma_energy_over_polarisations_eV": 3.03, "polarisation_of_plasmon_and_onset": "across c", "lowest_plasmon_eV": 14.92, "interband_onset_eV": null, "reflectance_percent": {"450 nm": 43, "550 nm": 46, "633 nm": 45, "650 nm": 46}, "permittivity_at_633_nm": {"ε1": 2.0, "ε2": 14}, "interband_ε2": {"0.5 eV": 42, "0.75 eV": 34, "1 eV": 31, "1.25 eV": 25, "1.5 eV": 18, "2 eV": 13, "3 eV": 9.5, "5 eV": 7.8}, "colour_CIELAB": {"L*": 73, "a*": -3, "b*": 3, "C*": 4}, "sunlight_absorbed_by_an_opaque_piece_percent": 47, "daylight_through_a_10_nm_film_percent": 31, "width_of_hyperbolic_range_eV": 0.0, "absorption_of_a_small_sphere_in_water_um2_per_um3": {"400 to 700 nm": 18, "700 to 1350 nm": 6.8}, "mean_interband_ε2_from_800_to_2500_nm": 30}, "structure": {"origin_choice": 2, "cell": {"a": 4.508, "c": 10.052}, "sites": [["La", "2c", 0.25, 0.25, 0.27], ["Rh", "2a", 0.75, 0.25, 0], ["Rh", "2c", 0.25, 0.25, 0.6002], ["Sn", "2c", 0.25, 0.25, 0.8647], ["As", "2b", 0.75, 0.25, 0.5]], "relaxed_in": "r²SCAN", "starting_structure": "a calculated one from the Open Quantum Materials Database"}, "ground_state": {"method": "r²SCAN", "program": "dft", "energy_above_hull_meV_per_atom": 36, "magnetic_order": "none"}, "notes_on_the_results": {"notes": ["The free electrons' plasma energy is 3.56 eV (3.8 across c and 3.0 along c). The plasmon is given for light polarised across c, where the crystal conducts best. That polarisation's ε₁ first rises through zero at 1.90 eV, but with an ε₂ of 13 that is too damped to count as a plasmon. The lowest zero that is sharp, or has little loss, is the plasmon at 14.92 eV.", "For light polarised across c, the ε₂ of the transitions between bands is already over 1 at 0.3 eV, the lowest energy that is looked at, so no onset is given. A clear window, in which it stays under 1 just above the plasmon, is looked for only where the plasmon lies under 5 eV.", "The absorption of a small sphere of it in water has no strong, clear peak between 0.5 and 5 eV, but rises to 55 μm² per μm³ by 5 eV. The sphere's plasmon needs ε₁ near −3.5 and a small ε₂.", "From 4.86 eV to 5.51 eV, ε₁ is negative for one polarisation and positive for another, and that is the widest of several such stretches. But to count as hyperbolic it has to be larger in size than ε₂ in both, and no such range is 0.05 eV wide. Within that stretch it comes nearest at 5.32 eV, where ε is 1.6 + 7.5i across c and −0.85 + 6.8i along c."]}, "run_times": {"this_property": ["r²SCAN single point with independent-particle optics (10 atoms, 294 k-points, 147-point k-mesh for the optics, 179 bands, k·p interpolation between the k-points): 1.8 min on 4 vCPUs (AMD EPYC)."]}}